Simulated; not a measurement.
{"formula": "LaTaO4", "space_group": "C2/c", "property": "quasiparticle band gap", "method": {"name": "G₀W₀ from r²SCAN, without phonons or spin–orbit coupling, but for the values that name the coupling", "program": "dft", "known_error": "In our tests on 47 oxides of early transition metals, G₀W₀ from r²SCAN was nearly always too wide: by 0.3 eV on average against ten band gaps, and by 1.2 against 37 edges of absorption. With Ti, V or Cr that is probably partly because our basis is incomplete."}, "notes": ["r²SCAN puts the empty f levels of La among the d levels and mixes the two, which GW on fixed orbitals can't undo. Where those states form the conduction bottom, the gap can come out too wide. In our tests on eleven such crystals, a start from HSE06 gave from 0.7 eV less to 0.5 more than one from r²SCAN, and 0.2 less in the median, where in other wide gaps it gives 0.2 to 0.5 more.", "For the gap with spin–orbit coupling, each band edge is moved as the coupling moves it in r²SCAN.", "Excitons absorb light below this gap: by some tens of meV in a covalent semiconductor, by up to several tenths of an eV in an oxide, and by 1 to 4 eV where molecular ions or separate groups, such as NO₂⁻ or VO₄³⁻, hold them.", "The DFT code gives the quasiparticle levels, and our own scripts extrapolate them in plane waves and k-points and interpolate them onto a denser mesh of k-points.", "Coordinates of k are in the reciprocal axes of the conventional cell."], "values": {"band_gap_eV": 6.25, "gap_type": "indirect", "valence_top_at": "Γ", "conduction_bottom_at": "zone-boundary point k = (0, 1, 0)", "least_direct_gap_eV": 6.41, "least_direct_gap_at": "near k = (0, 0.8, 0)", "numerical_error_eV": 0.09, "quasiparticle_weight_at_valence_top": 0.77, "quasiparticle_weight_at_conduction_bottom": 0.82, "gap_between_the_same_states_in_r²SCAN_eV": 4.64, "gap_between_the_same_states_with_bare_exchange_eV": 14.9, "band_gap_with_spin_orbit_eV": 6.24, "least_direct_gap_with_spin_orbit_eV": 6.4}, "structure": {"cell": {"a": 7.251, "b": 11.479, "c": 5.153, "beta": 129.34}, "sites": [["La", "4e", 0, 0.1328, 0.25], ["Ta", "4e", 0, 0.5969, 0.25], ["O", "8f", 0.1483, 0.2967, 0.6623], ["O", "8f", 0.2299, 0.4683, 0.196]], "relaxed_in": "r²SCAN", "starting_structure": "a calculated one from the Alexandria database"}, "ground_state": {"method": "r²SCAN", "program": "dft", "energy_above_hull_meV_per_atom": 0, "band_gap_eV": 4.64, "band_gap_with_spin_orbit_eV": 4.63, "magnetic_order": "none"}, "notes_on_the_results": {"notes": ["On 48 k-points, with the screening and the empty bands cut off at 100 eV, G₀W₀'s gap is an unconverged 5.86 eV. Extrapolating the mesh, from 16 and 48 points, changes that by 0.00 eV. Extrapolating the basis, by runs with harder PAW files and cutoffs of up to 260 eV on a coarser mesh, and by a remainder that is fitted to higher cutoffs in small cells, changes it by +0.39 eV. The numerical error is about ±0.09 eV, mostly from the basis.", "Spin–orbit coupling changes r²SCAN's gap by under 0.02 eV."]}, "run_times": {"this_property": ["G₀W₀@r²SCAN quasiparticle energies with their ground state, 4 runs (12 atoms): from 9 s (6 k-points, 425 bands, 100 eV screening cutoff) to 65 s (6 k-points, 860 bands, 165 eV screening cutoff) on 4 vCPUs (Intel Xeon), summing to 2.2 min.", "G₀W₀@r²SCAN quasiparticle energies with their ground state, 2 runs (12 atoms): 45 s (48 k-points, 425 bands, 100 eV screening cutoff) and 57 s (6 k-points, 1,641 bands, 260 eV screening cutoff) on 16 vCPUs (Intel Xeon).", "r²SCAN single point with band energies (12 atoms, 60 k-points, bands at 17 k-points): 8 s on 4 vCPUs (Intel Xeon).", "r²SCAN+SOC single point with band energies (12 atoms, 60 k-points, with a search for the band edges over many further k-points): 17 s on 16 vCPUs (Intel Xeon).", "Together these used 41 vCPU-minutes."]}}